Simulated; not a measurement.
{"formula": "U3Fe2Si7", "space_group": "Cmmm", "property": "plasma frequency and Fermi velocity", "method": {"name": "r²SCAN", "program": "The DFT code and BoltzTraP2 26.3.1", "known_error": "In our tests on 28 metals, its plasma frequencies missed the measured ones by 13% in the median and were mostly too high, most of all in the magnets Fe and FeSn, at 1.7 and 2.6 times the measured."}, "notes": ["BoltzTraP2 interpolated the bands from 268 irreducible k-points. The sums over the Fermi surface are at 300 K, without spin–orbit coupling. The plasma frequency is Drude's, unscreened. All electrons are taken to have one mean free path λ, which isn't calculated. Correlations that make electrons heavier are left out.", "In reality an actinide's 5f bands are much changed by spin–orbit coupling and by correlation, which are left out, so these figures are only a rough guide wherever those bands reach the Fermi level.", "These are the figures of the magnetic order that is given, and can change much with that order.", "The remaining notes are on the crystal's structure and ground state.", "A partly filled 5f shell has several states in r²SCAN, and a calculation can end in one that is up to 0.1 eV per atom above the lowest, with another gap and another ranking of the magnetic orders. In our tests, r²SCAN's volumes for metals with moments on uranium ran from 4% too small to 7% too large.", "DFT can miss strong correlation in the 5f bands of uranium, so the real states at the Fermi level may be quite different.", "r²SCAN can give a metal moments that are too large, or that the real one lacks, and can choose the wrong order."], "caution": "The crystal's structure or ground state is in some doubt; see the notes after the results.", "values": {"plasma_frequency_eV": 1.55, "rms_fermi_velocity_1e5_m_per_s": 1.87, "resistivity_times_mean_free_path_1e-16_ohm_m2": 44.3, "lowest_plasma_frequency_eV": 1.13, "highest_plasma_frequency_eV": 2.04, "resistivity_times_mean_free_path_along_best_axis_1e-16_ohm_m2": 26.1, "resistivity_times_mean_free_path_along_worst_axis_1e-16_ohm_m2": 74.4}, "structure": {"cell": {"a": 3.979, "b": 24.59, "c": 4.034}, "sites": [["U", "2a", 0, 0, 0], ["U", "4j", 0, 0.3164, 0.5], ["Fe", "4i", 0, 0.1268, 0], ["Si", "2c", 0.5, 0, 0.5], ["Si", "4i", 0, 0.2202, 0], ["Si", "4i", 0, 0.4136, 0], ["Si", "4j", 0, 0.0868, 0.5]], "relaxed_in": "r²SCAN", "starting_structure": "a measured one from the Crystallography Open Database"}, "ground_state": {"method": "r²SCAN", "program": "dft", "energy_above_hull_meV_per_atom": 0, "magnetic_order": "antiferromagnetic"}, "notes_on_the_results": {"notes": ["The plasma frequency is 2.04 eV along a, 1.31 along c and 1.13 along b, with a root mean square of 1.55. On their own k-mesh, these sums have 0.43 states per eV and atom at the Fermi level.", "The resistivity times λ is 26.1 × 10⁻¹⁶ Ω m² along a, 62.4 along c and 74.4 along b, with a harmonic mean of 44.3.", "The remaining notes are on the crystal's structure and ground state.", "The ground state's moments on uranium are the spins alone, without the orbital moments that spin–orbit coupling brings. The real moments on uranium, and their order, may be quite different, and in many such metals they vanish.", "Spin–orbit coupling takes the ground state's density of states at the Fermi level from 0.40 to 0.68 per eV per atom. So large a change may come from a sharp peak, and is then unreliable."]}, "run_times": {"this_property": ["r²SCAN single point with band energies, 5 runs (24 atoms, 320 k-points, spin-polarised): from 3.4 min (bands at 48 k-points) to 11 min (bands at 320 k-points) on 16 vCPUs (AMD EPYC), summing to 32 min.", "BoltzTraP2, band interpolation and Boltzmann transport, 3 runs (24 atoms, 22 bands): from 4 s (48 irreducible k-points) to 5 s (268 irreducible k-points) on 4 vCPUs (AMD EPYC), summing to 14 s.", "Together these used 8.6 vCPU-hours."]}}